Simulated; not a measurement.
{"formula": "Ba3Rh4Sn16", "space_group": "I4/mmm", "property": "relaxed structure and formation energy", "method": {"name": "r²SCAN", "program": "dft", "known_error": "On alloys and other crystals with few anions or none in our tests, it missed measured formation enthalpies by 0.05 eV per atom and volumes by 1.5% on average. Its competing phases and elements may have used any of our builds. Put on one zero, their energies agreed within 0.13 meV per atom in nine of ten, but about one magnetic run in fifty ended in another state."}, "notes": ["A learned potential took the relaxation's first steps, and DFT finished it. No distortion of lower symmetry was looked for, except any that an order of spins or orbitals brings, so the crystal may be unstable against one.", "The values with spin–orbit coupling rest on a further run, with no atom moved. All the others leave it out.", "The hull is built from a list of measured and predicted phases of these elements, in the same method. Most of those were relaxed by a learned potential and then loosely by DFT, which in a few left the potential's cell as it was.", "In our tests the cohesive energies of 22 transition metals missed by 0.4 eV per atom on average, and a compound carries its elements' errors in proportion.", "The states at the Fermi level are averaged over about 0.1 eV.", "A label such as Ba1 counts that element's sites, in the structure's order.", "The formation energy is relative to bcc Ba, fcc Rh and grey Sn.", "Our list of phases has no other structure of this formula, so none was compared.", "r²SCAN puts grey tin, the reference for Sn, about 0.1 eV per atom too far below white tin, the metal (against the real difference in Mehl et al., arXiv:2010.07168). So a metal's formation energy can be about 0.1 eV too high for each Sn atom, as our fit to measured intermetallics also finds, with a wide scatter. That changes its energy above the hull only where elemental Sn is a competing phase."], "structure": {"cell": {"a": 7.154, "c": 24.516}, "sites": [["Ba", "2a", 0, 0, 0], ["Ba", "4d", 0, 0.5, 0.25], ["Rh", "8g", 0, 0.5, 0.0889], ["Sn", "4e", 0, 0, 0.1976], ["Sn", "4e", 0, 0, 0.3108], ["Sn", "8j", 0.2136, 0.5, 0], ["Sn", "16m", 0.2433, 0.2433, 0.1241]], "relaxed_in": "r²SCAN", "before_relaxation": {"source": "a guess, made by putting other elements into another crystal's structure, and relaxing or resizing it with learned potentials", "space_group": "I4/mmm", "cell": {"a": 7.085, "c": 24.946}, "sites": [["Ba", "2a", 0, 0, 0], ["Ba", "4d", 0, 0.5, 0.25], ["Rh", "8g", 0, 0.5, 0.0888], ["Sn", "4e", 0, 0, 0.1956], ["Sn", "4e", 0, 0, 0.3088], ["Sn", "8j", 0.2101, 0.5, 0], ["Sn", "16m", 0.2454, 0.2454, 0.1246]]}}, "values": {"formation_energy_eV_per_atom": -0.441, "energy_above_hull_meV_per_atom": 44, "cohesive_energy_eV_per_atom": 3.92, "band_gap_eV": 0.0, "states_at_fermi_level_per_eV_per_atom": 0.45, "unenhanced_sommerfeld_coefficient_mJ_per_K2_per_mol_of_atoms": 1.05, "density_g_per_cm3": 7.21, "volume_Å3_per_atom": 27.28, "magnetic_order": "none", "formation_energy_with_spin_orbit_eV_per_atom": -0.441, "band_gap_with_spin_orbit_eV": 0.0, "states_at_fermi_level_with_spin_orbit_per_eV_per_atom": 0.41, "dimensions_of_bonding": 3, "is_polar": false, "nearest_neighbours_Å": {"Rh–Sn": 2.66, "Sn–Sn": 2.77, "Ba–Sn": 3.8}, "neighbours": {"Ba1": "16 Sn (8 at 3.89 and 8 at 3.91 Å) and 8 Rh at 4.19 Å", "Ba2": "16 Sn (4 at 3.80, 4 at 3.87 and 8 at 3.99 Å) and 2 Rh at 3.95 Å", "Rh": "6 Sn (2 at 2.66 and 4 at 2.67 Å) and 3 Ba (1 at 3.95 and 2 at 4.19 Å)", "Sn1 and Sn2": "5 Sn at 2.77 to 3.05 Å and 4 Ba at 3.80 to 3.87 Å", "Sn3": "2 Rh at 2.66 Å, 3 Sn (2 at 2.90 and 1 at 3.06 Å) and 2 Ba at 3.89 Å [4 more Sn at 3.56 Å]", "Sn4": "2 Rh at 2.67 Å (142° apart), 2 Sn at 3.05 Å and 3 Ba (1 at 3.91 and 2 at 3.99 Å) [6 more Sn at 3.48 to 3.67 Å]"}, "lowest_mixture_of_other_formulas": [{"formula": "RhSn2", "space_group": "Fm-3m", "share_of_atoms": 0.522, "formation_energy_eV_per_atom": -0.407, "structure_is_by_analogy": true}, {"formula": "BaSn2", "space_group": "P-3m1", "share_of_atoms": 0.391, "formation_energy_eV_per_atom": -0.696, "structure_is_from": "the Materials Project"}, {"formula": "Sn", "share_of_atoms": 0.087}], "energy_above_that_mixture_meV_per_atom": 44}, "notes_on_the_results": {"notes": ["The relaxed crystal is itself among the listed phases, one built by analogy with a form of Ba₃Rh₄Ge₁₆.", "No lower state came from starting with parallel or opposed spins."]}, "run_times": {"relaxation_and_ground_state": ["The learned potential PET-MAD, first guess at the structure, which DFT may not use (23 atoms): 16 s on 4 vCPUs (AMD EPYC).", "r²SCAN single point, 3 runs (23 atoms): from 25 s (64 k-points, light settings) to 54 s (25 k-points, spin-polarised) on 4 vCPUs (Intel Xeon), summing to 1.8 min.", "r²SCAN single point, 8 runs: from 21 s (23 atoms, 147 k-points) to 56 s (46 atoms, 32 k-points, spin-polarised, light settings) on 16 vCPUs (Intel Xeon), summing to 4.7 min.", "r²SCAN relaxation (23 atoms, 64 k-points, 7 steps): 16 s on 16 vCPUs (AMD EPYC).", "r²SCAN single point with band energies (23 atoms, 72 k-points, bands at 58 k-points): 46 s on 16 vCPUs (Intel Xeon).", "r²SCAN single point with density of states (23 atoms, 32 k-points, 256-point k-mesh for the density of states): 29 s on 16 vCPUs (Intel Xeon).", "r²SCAN+SOC single point with density of states (23 atoms, 32 k-points, 256-point k-mesh for the density of states): 96 s on 16 vCPUs (Intel Xeon).", "Together these used 2.2 vCPU-hours."]}}